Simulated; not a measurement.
{"formula": "Tl3ScSb2S6", "space_group": "C2/m", "property": "spin–orbit splittings at the band edges", "method": {"name": "r²SCAN with spin–orbit coupling", "program": "dft", "known_error": "In our tests on 11 semiconductors with no atom heavier than tellurium, r²SCAN's split-off energies were typically 5% under the measured ones (in Carrier and Wei, arXiv:cond-mat/0403409), while its gaps are usually too narrow, and its spin splittings have had only one test against measurement (Sakano et al., arXiv:1205.3005)."}, "notes": ["The bands, and so the gap, were made self-consistent with spin–orbit coupling, with no atom moved.", "The crystal has an inversion, which with time reversal keeps every level twofold, so no band's spins are split.", "Coordinates of k are in the reciprocal axes of the conventional cell.", "The remaining notes are on the crystal's structure and ground state.", "Without spin–orbit coupling, a narrow gap in r²SCAN+rVV10 of a compound of Sb, Te, Hg or Tl can be too wide as well as too narrow.", "With spin–orbit coupling a gap in r²SCAN+rVV10 is usually too narrow, so it needn't be nearer the real one than the gap without."], "structure": {"cell": {"a": 6.817, "b": 11.788, "c": 7.696, "beta": 107.11}, "sites": [["Tl", "2a", 0, 0, 0], ["Tl", "4g", 0, 0.3313, 0], ["Sc", "2d", 0, 0.5, 0.5], ["Sb", "4h", 0, 0.1668, 0.5], ["S", "4i", 0.2481, 0, 0.7005], ["S", "8j", 0.225, 0.3404, 0.6974]], "relaxed_in": "r²SCAN+rVV10", "starting_structure": "a calculated one from the Alexandria database"}, "values": {"r²SCAN_gap_without_the_coupling_eV": 0.95, "r²SCAN_gap_with_the_coupling_eV": 0.8, "valence_top_at": "zone-boundary point k = (0, 1, 0)", "conduction_bottom_at": "zone-boundary point k = (0.5, 0.5, −0.5)", "valence_spin_splitting_meV": 0, "valence_spin_splitting_coefficient_α_eV_Å": 0, "conduction_spin_splitting_meV": 0, "conduction_spin_splitting_coefficient_α_eV_Å": 0}, "ground_state": {"method": "r²SCAN+rVV10", "program": "dft", "energy_above_hull_meV_per_atom": 25, "magnetic_order": "none"}, "notes_on_the_results": {"notes": ["Without the coupling, neither edge is a threefold level that lies clear of the other bands, so no split-off energy is given."]}, "run_times": {"this_property": ["r²SCAN single point, 2 runs (12 atoms): 20 s (160 k-points) and 23 s (32 k-points) on 4 vCPUs (Intel Xeon).", "r²SCAN single point with band energies, 2 runs (12 atoms, 84 k-points): 5 s (bands at 47 k-points) and 10 s (bands at 150 k-points) on 16 vCPUs.", "r²SCAN single point with band energies (12 atoms, 84 k-points, bands at 17 k-points): 18 s on 4 vCPUs (Intel Xeon).", "r²SCAN+SOC single point with band energies (12 atoms, 60 k-points, with a search for the band edges over many further k-points): 24 s on 16 vCPUs (Intel Xeon).", "Together these used 14 vCPU-minutes."]}}